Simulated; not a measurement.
{"formula": "Ti3InC", "space_group": "Pm-3m", "property": "shifts of the vibrations at Γ with pressure", "method": {"name": "harmonic modes at Γ, from force constants by perturbation theory in r²SCAN, in cells with 2% less and more volume, with the shape and atoms relaxed", "program": "The DFT code, with our own scripts for the modes and their slopes", "known_error": "In our only test on a metal, Sb, the slope was nearly twice the measured one, while in 14 insulators without moments, half of 62 measured slopes, all under 10 cm⁻¹ per GPa, were met within 0.4."}, "notes": ["A Grüneisen parameter is −d ln ν/d ln V, and a slope is that times the frequency over the bulk modulus, both at zero pressure and 0 K.", "In our tests on 20 non-magnetic metals in r²SCAN, 1.5 times the k-points along each axis changed the highest line's Grüneisen parameter by 3% or less in 18, and by 10 and 14% in the other two.", "In our tests, two codes' Grüneisen parameters differed by up to 0.15 for lines above 170 cm⁻¹, and mostly by up to 0.4 for those from 90 to 150, and none under 90 was compared.", "The k-points can move a metal's low modes far: in our tests a denser mesh raised one by half in one metal, and made a large imaginary one real in another."], "caution": "Some of these results are doubtful; see the notes after them.", "structure": {"cell": {"a": 4.232}, "sites": [["Ti", "3c", 0, 0.5, 0.5], ["In", "1a", 0, 0, 0], ["C", "1b", 0.5, 0.5, 0.5]], "relaxed_in": "r²SCAN", "starting_structure": "a calculated one from the Materials Project"}, "values": {"highest_mode_slope_cm-1_per_GPa": 6.7, "highest_mode_gruneisen_parameter": 1.65, "least_gruneisen_parameter_of_modes_from_50_cm-1": 1.15, "modes": [{"frequency_cm-1": 171, "symmetry": "T1u", "allowed_in": "infrared", "gruneisen_parameter": 1.4, "slope_cm-1_per_GPa": 1.5, "kinetic_energy_and_motion": "In 55%, Ti 40%"}, {"frequency_cm-1": 236, "symmetry": "T1u", "allowed_in": "infrared", "gruneisen_parameter": 1.15, "slope_cm-1_per_GPa": 1.7, "kinetic_energy_and_motion": "Ti 86%"}, {"frequency_cm-1": 267, "symmetry": "T2u", "allowed_in": "neither Raman nor infrared", "gruneisen_parameter": 1.2, "slope_cm-1_per_GPa": 2.0, "kinetic_energy_and_motion": "Ti 100%"}, {"frequency_cm-1": 641, "symmetry": "T1u", "allowed_in": "infrared", "gruneisen_parameter": 1.65, "slope_cm-1_per_GPa": 6.7, "kinetic_energy_and_motion": "C 79%, Ti 21%; stretches Ti–C"}], "bulk_modulus_GPa": 157}, "ground_state": {"method": "r²SCAN", "program": "dft", "energy_above_hull_meV_per_atom": 0, "magnetic_order": "none"}, "notes_on_the_results": {"notes": ["If it's really a metal, free electrons largely hide the infrared lines.", "A separate calculation of its harmonic spectrum, by frozen waves, found no imaginary mode at its own wavevectors."]}, "run_times": {"this_property": ["r²SCAN relaxation in a fixed cell, 3 runs (5 atoms, 1,372 k-points, 1 step): 6 to 7 s each on 4 vCPUs (AMD EPYC), summing to 19 s.", "r²SCAN DFPT Γ-point phonons with their ground state, 3 runs (5 atoms, 1,372 k-points): 79 to 93 s each on 16 vCPUs (AMD EPYC), summing to 4.3 min.", "Together these used 70 vCPU-minutes."]}}